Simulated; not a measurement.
{"formula": "Er2Te4SO14", "space_group": "P-1", "property": "electric field gradients and quadrupole couplings", "method": {"name": "r²SCAN", "program": "our DFT code", "known_error": "In our tests on 74 crystals, 83 quadrupole couplings of various elements lay typically 10% from the measured ones, and within 25% four times in five, though small ones can be far off."}, "notes": ["The gradients are for atoms at rest. Vzz is the tensor's principal value of largest size. A coupling is the size of eQVzz/h, for the isotope's tabulated quadrupole moment Q (Stone, IAEA, INDC(NDS)-0833, 2021). A site's number counts its element's sites in the structure's order.", "Spin–orbit coupling is left out, which can move the gradients at and beside Te. In our tests it moved some heavy elements' by next to nothing, and Bi's in Bi₂Se₃ by over half.", "Any hyperfine field from the 4f moments of Er is left out.", "The remaining notes are on the crystal's structure and ground state.", "Er is calculated as trivalent, with its 4f electrons held in the core, so their moment and levels are left out. Its PAW file is pslibrary's, regenerated with an added f projector that was set by agreement with VASP.", "The gap in r²SCAN is usually too narrow, but the 4f levels that are left out, above all Pr's and Tb's, can really lie inside a wide gap, and make the real one narrower still.", "The ground state's values with spin–orbit coupling are our DFT code's without it, plus the changes that VASP finds in r²SCAN, since our DFT code can't add it with our PAW files that hold 4f electrons in the core."], "structure": {"cell": {"a": 6.786, "b": 9.318, "c": 9.864, "alpha": 90.18, "beta": 72.82, "gamma": 88.88}, "sites": [["Er", "2i", 0.1286, 0.1951, 0.4211], ["Er", "2i", 0.2514, 0.9798, 0.7184], ["Te", "2i", 0.1219, 0.2522, 0.0429], ["Te", "2i", 0.2666, 0.8993, 0.2139], ["Te", "2i", 0.4292, 0.6366, 0.8568], ["Te", "2i", 0.4444, 0.6961, 0.4588], ["S", "2i", 0.0192, 0.4532, 0.7145], ["O", "2i", 0.023, 0.9258, 0.3687], ["O", "2i", 0.0229, 0.3777, 0.582], ["O", "2i", 0.0797, 0.4023, 0.2842], ["O", "2i", 0.0834, 0.1222, 0.1956], ["O", "2i", 0.0971, 0.6257, 0.1593], ["O", "2i", 0.1732, 0.1127, 0.904], ["O", "2i", 0.2221, 0.812, 0.5629], ["O", "2i", 0.2282, 0.7832, 0.8781], ["O", "2i", 0.2349, 0.473, 0.7172], ["O", "2i", 0.3548, 0.1637, 0.5628], ["O", "2i", 0.3969, 0.7353, 0.2781], ["O", "2i", 0.4082, 0.0301, 0.2934], ["O", "2i", 0.4218, 0.2532, 0.0432], ["O", "2i", 0.4328, 0.3191, 0.3309]], "relaxed_in": "r²SCAN", "starting_structure": "a measured one from the Crystallography Open Database"}, "values": {"sites": {"Er1": {"Vzz_1e21_V_per_m2": null}, "Er2": {"Vzz_1e21_V_per_m2": null}, "Te1": {"Vzz_1e21_V_per_m2": -53.9, "asymmetry": 0.55}, "Te2": {"Vzz_1e21_V_per_m2": -52.1, "asymmetry": 0.38}, "Te3": {"Vzz_1e21_V_per_m2": -49.0, "asymmetry": 0.24}, "Te4": {"Vzz_1e21_V_per_m2": -52.7, "asymmetry": 0.36}, "S": {"Vzz_1e21_V_per_m2": -1.36, "asymmetry": 0.48, "isotope": "33S", "quadrupole_coupling_size_MHz": 2.28, "highest_NQR_line_MHz": 1.18}, "O1": {"Vzz_1e21_V_per_m2": 11.4, "asymmetry": 0.03, "Vzz_axis": "towards a neighbouring Te", "isotope": "17O", "quadrupole_coupling_size_MHz": 7.04, "highest_NQR_line_MHz": 2.11}, "O2": {"Vzz_1e21_V_per_m2": 14.1, "asymmetry": 0.09, "Vzz_axis": "towards a neighbouring S", "isotope": "17O", "quadrupole_coupling_size_MHz": 8.73, "highest_NQR_line_MHz": 2.62}, "O3": {"Vzz_1e21_V_per_m2": 13.8, "asymmetry": 0.18, "Vzz_axis": "towards a neighbouring S", "isotope": "17O", "quadrupole_coupling_size_MHz": 8.55, "highest_NQR_line_MHz": 2.55}, "O4": {"Vzz_1e21_V_per_m2": 10.8, "asymmetry": 0.12, "Vzz_axis": "towards a neighbouring Te", "isotope": "17O", "quadrupole_coupling_size_MHz": 6.68, "highest_NQR_line_MHz": 2.0}, "O5": {"Vzz_1e21_V_per_m2": 13.3, "asymmetry": 0.14, "Vzz_axis": "towards a neighbouring S", "isotope": "17O", "quadrupole_coupling_size_MHz": 8.21, "highest_NQR_line_MHz": 2.45}, "O6": {"Vzz_1e21_V_per_m2": 10.6, "asymmetry": 0.23, "Vzz_axis": "towards a neighbouring Te", "isotope": "17O", "quadrupole_coupling_size_MHz": 6.56, "highest_NQR_line_MHz": 1.95}, "O7": {"Vzz_1e21_V_per_m2": 10.4, "asymmetry": 0.35, "Vzz_axis": "towards a neighbouring Te", "isotope": "17O", "quadrupole_coupling_size_MHz": 6.42, "highest_NQR_line_MHz": 1.88}, "O8": {"Vzz_1e21_V_per_m2": 10.9, "asymmetry": 0.53, "Vzz_axis": "towards a neighbouring Te", "isotope": "17O", "quadrupole_coupling_size_MHz": 6.76, "highest_NQR_line_MHz": 1.93}, "O9": {"Vzz_1e21_V_per_m2": 13.2, "asymmetry": 0.21, "Vzz_axis": "towards a neighbouring S", "isotope": "17O", "quadrupole_coupling_size_MHz": 8.2, "highest_NQR_line_MHz": 2.44}, "O10": {"Vzz_1e21_V_per_m2": 11.5, "asymmetry": 0.16, "Vzz_axis": "towards a neighbouring Te", "isotope": "17O", "quadrupole_coupling_size_MHz": 7.11, "highest_NQR_line_MHz": 2.12}, "O11": {"Vzz_1e21_V_per_m2": 12.5, "asymmetry": 0.43, "Vzz_axis": "at 27° to its shortest bond (to Te)", "isotope": "17O", "quadrupole_coupling_size_MHz": 7.76, "highest_NQR_line_MHz": 2.25}, "O12": {"Vzz_1e21_V_per_m2": 10.6, "asymmetry": 0.44, "Vzz_axis": "towards a neighbouring Te", "isotope": "17O", "quadrupole_coupling_size_MHz": 6.54, "highest_NQR_line_MHz": 1.89}, "O13": {"Vzz_1e21_V_per_m2": 11.8, "asymmetry": 0.65, "Vzz_axis": "at 16° to its shortest bond (to Te)", "isotope": "17O", "quadrupole_coupling_size_MHz": 7.3, "highest_NQR_line_MHz": 2.05}, "O14": {"Vzz_1e21_V_per_m2": 12.0, "asymmetry": 0.39, "Vzz_axis": "towards a neighbouring Te", "isotope": "17O", "quadrupole_coupling_size_MHz": 7.45, "highest_NQR_line_MHz": 2.17}}}, "ground_state": {"method": "r²SCAN", "program": "our DFT code", "energy_above_hull_meV_per_atom": 0, "magnetic_order_without_4f_moments": "none"}, "notes_on_the_results": {"notes": ["In 10²¹ V/m², Vzz comes out as +12.4 (asymmetry 0.44) at Er1 and −14.0 (asymmetry 0.43) at Er2. That isn't given as a value, since the 4f electrons are frozen as a round shell, which leaves out their own gradient.", "By Löwdin's projections, O2's p orbital along the axis of Vzz holds 1.44 electrons, and the two across it 1.79 each on average; O3's p orbital along the axis of Vzz holds 1.45 electrons, and the two across it 1.79 each on average; O5's p orbital along the axis of Vzz holds 1.46 electrons, and the two across it 1.79 each on average. These counts move charge from anions to cations, so they compare only between sites with like neighbours, and to about 0.03 electron. In our tests such counts followed large changes of a gradient, but not always those of about 10%."]}, "run_times": {"this_property": ["Our DFT code, r²SCAN single point with electric field gradients (42 atoms, 72 k-points): 41 s on 16 vCPUs (AMD EPYC).", "Our DFT code, r²SCAN single point (42 atoms, 72 k-points): 62 s on 16 vCPUs (AMD EPYC).", "Together these used 27 vCPU-minutes."]}}